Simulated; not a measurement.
{"formula": "RbNa2Ge2Br7", "space_group": "Imm2", "property": "relaxed structure and formation energy", "method": {"name": "r²SCAN+rVV10", "program": "dft"}, "notes": ["A learned potential took the relaxation's first steps, and DFT finished it. No distortion of lower symmetry was looked for, except any that an order of spins or orbitals brings, so the crystal may be unstable against one.", "The hull is built from a list of measured and predicted phases of these elements, in the same method. Most of those were relaxed by a learned potential and then loosely by DFT, which in a few left the potential's cell as it was.", "A label such as Br1 counts that element's sites, in the structure's order.", "The formation energy is relative to bcc Rb, bcc Na, diamond Ge and solid Br₂.", "Our list of phases has no other structure of this formula, so none was compared.", "The gap of a halide in r²SCAN+rVV10 is typically 25 to 35% too narrow, by our tests."], "values": {"formation_energy_eV_per_atom": -1.215, "energy_above_hull_meV_per_atom": 24, "cohesive_energy_eV_per_atom": 3.01, "band_gap_eV": 1.5, "gap_is_direct": true, "least_direct_gap_eV": 1.5, "density_g_per_cm3": 3.84, "volume_Å3_per_atom": 30.12, "magnetic_order": "none", "dimensions_of_bonding": 3, "is_polar": true, "nearest_neighbours_Å": {"Ge–Br": 2.51, "Na–Br": 2.81, "Rb–Br": 3.8}, "neighbours": {"Rb": "12 Br at 3.80 to 4.22 Å [RbBr₁₂ cuboctahedron]", "Na": "6 Br at 2.81 to 3.03 Å [NaBr₆ octahedron, angles 83 to 95°]", "Ge": "6 Br (5 at 2.51 to 2.85 and 1 at 3.27 Å)", "Br1": "2 Ge at 2.69 Å (165° apart) and 4 Rb (2 at 3.85 and 2 at 4.22 Å)", "Br2": "2 Ge at 2.82 Å, 1 Na at 2.97 Å and 2 Rb at 3.84 and 3.94 Å", "Br3": "4 Na (2 at 2.81, 1 at 2.88 and 1 at 2.89 Å) and 1 Ge at 2.85 Å", "Br4": "2 Ge at 2.51 and 3.27 Å, 1 Na at 3.03 Å and 2 Rb at 3.80 Å"}, "lowest_mixture_of_other_formulas": [{"formula": "RbGe2Br5", "space_group": "Ima2", "share_of_atoms": 0.667, "formation_energy_eV_per_atom": -0.959, "structure_is_by_analogy": true}, {"formula": "NaBr", "space_group": "Fm-3m", "share_of_atoms": 0.333, "formation_energy_eV_per_atom": -1.8, "structure_is_from": "the Materials Project"}], "energy_above_that_mixture_meV_per_atom": 24}, "structure": {"cell": {"a": 5.624, "b": 22.274, "c": 5.771}, "sites": [["Rb", "2a", 0, 0, 0], ["Na", "4d", 0, 0.2506, 0.5044], ["Ge", "4d", 0, 0.3802, 1.0165], ["Br", "2b", 0, 0.5, 0.9551], ["Br", "4d", 0, 0.1171, 0.4881], ["Br", "4d", 0, 0.2522, 1.005], ["Br", "4d", 0, 0.386, 0.4511]], "relaxed_in": "r²SCAN+rVV10", "before_relaxation": {"source": "a calculated one from the Alexandria database", "space_group": "Imm2", "cell": {"a": 5.721, "b": 23.148, "c": 5.967}, "sites": [["Rb", "2a", 0, 0, 0], ["Na", "4d", 0, 0.2507, 0.4564], ["Ge", "4d", 0, 0.3822, 0.981], ["Br", "2b", 0, 0.5, 0.9139], ["Br", "4d", 0, 0.1186, 0.443], ["Br", "4d", 0, 0.2589, 0.9574], ["Br", "4d", 0, 0.3857, 0.4055]]}}, "notes_on_the_results": {"notes": ["Through its 6 Br, Na shares edges with 4 Na and 4 Ge, and corners with 4 Na (Na–Br–Na 177 to 179°). Through its 6 Br, Ge shares edges with 4 Na, and corners with 5 Ge (Ge–Br–Ge 165 to 175°). That count leaves out Rb.", "No moments survive from a start with parallel spins.", "The band gap is direct, at the zone-boundary point k = (0.5, 0, 0.5). The conduction bands are as low at the zone-boundary point k = (0.5, 0.5, 0.5), to within 0.01 eV. Here k is in the reciprocal axes of the conventional cell."], "on_the_method": {"known_error": "On compounds with a large volume per atom in our tests, it missed measured formation enthalpies by 0.06 eV per atom and volumes by 1.7% on average. Its competing phases and elements may have used any of our builds. Put on one zero, their energies agreed within 0.13 meV per atom in nine of ten, but about one magnetic run in fifty ended in another state."}}, "run_times": {"relaxation_and_ground_state": ["The learned potential PET-MAD, first guess at the structure, which DFT may not use (12 atoms): 17 s on 4 vCPUs (AMD EPYC).", "r²SCAN+rVV10 single point, 2 runs (12 atoms): 11 s (147 k-points) and 15 s (25 k-points, spin-polarised) on 4 vCPUs (AMD EPYC).", "r²SCAN+rVV10 relaxation (12 atoms, 25 k-points, 9 steps): 38 s on 4 vCPUs (AMD EPYC).", "r²SCAN+rVV10 single point with band energies (12 atoms, 25 k-points, bands at 53 k-points): 11 s on 16 vCPUs (AMD EPYC).", "r²SCAN+rVV10 single point with band energies (12 atoms, 25 k-points, bands at 11 k-points): 7 s on 4 vCPUs (AMD EPYC).", "Together these used 8.8 vCPU-minutes."]}}